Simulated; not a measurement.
{"formula": "C3H7N5O6", "space_group": "P-1", "property": "spin–orbit splittings at the band edges", "method": {"name": "r²SCAN with spin–orbit coupling", "program": "dft", "known_error": "In our tests on 11 semiconductors with no atom heavier than tellurium, r²SCAN's split-off energies were typically 5% under the measured ones (in Carrier and Wei, arXiv:cond-mat/0403409), while its gaps are usually too narrow, and its spin splittings have had only one test against measurement (Sakano et al., arXiv:1205.3005)."}, "notes": ["The bands, and so the gap, were made self-consistent with spin–orbit coupling, with no atom moved.", "The crystal has an inversion, which with time reversal keeps every level twofold, so no band's spins are split.", "Coordinates of k are in the reciprocal axes of the conventional cell.", "The remaining notes are on the crystal's structure and ground state.", "In a crystal of molecules, the gap in r²SCAN+rVV10 was typically 35 to 45% narrower than by G₀W₀ in our tests."], "structure": {"cell": {"a": 4.919, "b": 6.674, "c": 11.975, "alpha": 99.41, "beta": 99.29, "gamma": 98.56}, "sites": [["C", "2i", 0.0272, 0.1517, 0.1291], ["C", "2i", 0.0928, 0.9957, 0.1989], ["C", "2i", 0.3296, 0.8433, 0.319], ["H", "2i", -0.0132, 0.5908, 0.2905], ["H", "2i", 0.2738, 0.7911, 0.9825], ["H", "2i", 0.2924, 0.102, 0.5768], ["H", "2i", 0.3059, 0.532, 0.0775], ["H", "2i", 0.4299, 0.2877, 0.8932], ["H", "2i", 0.5097, 0.1371, 0.2881], ["H", "2i", 0.4917, 0.6649, 0.4237], ["O", "2i", 0.067, 0.8407, 0.5546], ["O", "2i", 0.1917, 0.6547, 0.6806], ["O", "2i", 0.2021, 0.305, 0.1339], ["O", "2i", 0.2174, 0.4293, 0.4316], ["O", "2i", 0.2244, 0.8983, 0.9327], ["O", "2i", 0.3737, 0.672, 0.0686], ["N", "2i", 0.0124, 0.6887, 0.6001], ["N", "2i", 0.0742, 0.1754, 0.8011], ["N", "2i", 0.0729, 0.731, 0.2742], ["N", "2i", 0.3425, 0.0152, 0.2723], ["N", "2i", 0.4713, 0.2057, 0.6091]], "relaxed_in": "r²SCAN+rVV10", "starting_structure": "a measured one from the Crystallography Open Database"}, "values": {"r²SCAN_gap_without_the_coupling_eV": 3.44, "r²SCAN_gap_with_the_coupling_eV": 3.44, "valence_top_at": "near k = (0.46, 0.04, 0)", "conduction_bottom_at": "zone-boundary point k = (0.5, 0, −0.5)", "valence_spin_splitting_meV": 0, "valence_spin_splitting_coefficient_α_eV_Å": 0, "conduction_spin_splitting_meV": 0, "conduction_spin_splitting_coefficient_α_eV_Å": 0}, "ground_state": {"method": "r²SCAN+rVV10", "program": "dft", "energy_above_hull_meV_per_atom": 285, "magnetic_order": "none"}, "notes_on_the_results": {"notes": ["Without the coupling, neither edge is a threefold level that lies clear of the other bands, so no split-off energy is given.", "The remaining notes are on the crystal's structure and ground state.", "Its volume ends 6% smaller than in the measured structure from which it began. The calculation leaves out thermal and zero-point expansion."]}, "run_times": {"this_property": ["r²SCAN single point, 2 runs (42 atoms): 7 s (30 k-points) and 13 s (120 k-points) on 16 vCPUs (AMD EPYC).", "r²SCAN single point with band energies, 2 runs (42 atoms, 30 k-points): 10 s (bands at 30 k-points) and 18 s (bands at 123 k-points) on 16 vCPUs (AMD EPYC).", "r²SCAN+SOC single point with band energies (42 atoms, 30 k-points, with a search for the band edges over many further k-points): 24 s on 16 vCPUs (AMD EPYC).", "Together these used 19 vCPU-minutes."]}}